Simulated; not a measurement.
{"material": "5 layers of MoS₂, stacked as AbA CaC AbA BaB AcA", "series": ["5 layers of MoS₂: the stacking changes"], "method": "Plane-wave PAW DFT in VASP, with static nuclei and a dipole correction, for a free-standing stack. It's relaxed in r²SCAN+rVV10 at 380 eV and 12×12 k-points, and again in each of rev-vdW-DF2, optB86b-vdW and LDA, on that method's own lattice. The lattice is the lone layer's. HSE06-D3(BJ) gives single points on the r²SCAN+rVV10 structures, at 350 eV and 6×6 k-points. Levels are generalised Kohn–Sham ones, on the mesh and the lines of symmetry, or for HSE06 on its mesh and at the main method's edges and valleys. Spin–orbit coupling is left out unless it's named, and starts with spin were tried in r²SCAN+rVV10. Each layer's type of structure is assumed, and it may never have been made in that form. The stacking is chosen, and keeps its threefold symmetry. It needn't be the lowest. The FFT grids are set by hand, so that compared runs share them, and VASP warns wherever one is under its accurate size.", "definitions": "A stacking's letters are its planes' sites from the bottom, with capitals for the anions and a space between layers. Two layers are parallel if the sites run the same way from the first plane of each to its second. The binding energy is against the layers alone on the same lattice, per area of one interface, and a spacing is between the facing planes of atoms. The potential's step is the electrostatic potential in the vacuum above less that below, and so is positive where the dipole points up. An electron's vacuum level is that much higher below than above. The polarisation is the dipole per area, which is ε₀ times the step. The moved electrons are those that cross the middle of a gap as the layers are put together.", "known_errors": ["Against measurements, r²SCAN+rVV10's mean absolute error, as a share of their mean, is 16% for the steps of BN's and four dichalcogenides' parallel stacks of 2 to 6 layers (chiefly Wang et al., arXiv:2108.07659, and Cao et al., arXiv:2407.20303; 14 values, mostly too low; 18% in changes between like cases, with 13 of 16 the right way; mark met); 0.3% for hexagonal layers' lattice constants, against their bulk crystals' (11 values, mostly too high; 2.2% in changes between like cases, with 53 of 53 the right way; mark met); 1.6% for the distances between layers' middles, against their bulk crystals' (13 values, mostly too high; 3.4% in changes between like cases, with 67 of 67 the right way; mark met). The marks are our own, and were set beforehand.", "r²SCAN+rVV10's steps are 10% off measured ones in bilayers and 20% in thicker stacks, for BN and dichalcogenides. It puts MoS₂'s above those of WS₂, MoSe₂ and WSe₂, where the one study of all four puts it lowest.", "The LDA has no long-range dispersion. Its binding energies in an early sample of bilayers differ from r²SCAN+rVV10's by 34% (144 cases, mostly below, and 50% at worst).", "Band edges and gaps weren't checked against measurements. These methods' gaps, HSE06's included, are usually under a free layer's quasiparticle gap."], "layers": [{"layer": "MoS₂", "structure": "trigonal prismatic (H)", "r²SCAN+rVV10": {"own_lattice_constant_A": 3.171, "strain_percent": 0.0, "size_of_its_own_step_V": 0.0}}], "each_layer_against_the_one_below": ["parallel", "parallel", "antiparallel", "parallel"], "lattice_constant_A": {"r²SCAN+rVV10": 3.171, "rev-vdW-DF2": 3.163, "optB86b-vdW": 3.161, "LDA": 3.12}, "binding_energy_meV_per_A2": {"r²SCAN+rVV10": 22.18, "LDA": 12.65}, "spacings_from_the_bottom_A": {"r²SCAN+rVV10": [3.101, 3.091, 3.11, 3.1], "rev-vdW-DF2": [3.019, 3.018, 3.041, 3.019], "optB86b-vdW": [3.038, 3.036, 3.059, 3.038], "LDA": [2.895, 2.898, 2.928, 2.895]}, "potential's_step_mV": {"r²SCAN+rVV10": -56.6, "rev-vdW-DF2": -63.1, "optB86b-vdW": -59.4, "LDA": -82.8, "HSE06-D3(BJ)": -51.9}, "methods_agree_on_its_sign": "yes", "polarisation_pC_per_m": {"r²SCAN+rVV10": -0.501, "rev-vdW-DF2": -0.559, "optB86b-vdW": -0.526, "LDA": -0.733, "HSE06-D3(BJ)": -0.46}, "rise_of_the_mean_potential_at_the_atoms_from_each_layer_to_the_next_mV": {"r²SCAN+rVV10": [61.9, -55.7, -1.2, -61.7], "rev-vdW-DF2": [70.1, -61.9, -1.4, -69.8], "rev-vdW-DF2 with spin–orbit coupling": [70.0, -61.8, -1.4, -69.7], "optB86b-vdW": [65.4, -58.2, -1.4, -65.2], "LDA": [94.4, -81.6, -1.8, -93.8], "HSE06": [56.4, -51.1, -1.0, -56.2]}, "electrons_moved_up_across_each_gap_1e12_per_cm2": {"r²SCAN+rVV10": [-1.82, 1.8, -0.05, 1.79]}, "gap_eV": {"r²SCAN+rVV10": 1.086, "rev-vdW-DF2": 0.942, "rev-vdW-DF2 with spin–orbit coupling": 0.923, "optB86b-vdW": 0.975, "LDA": 0.806, "HSE06": 1.498}, "valence_and_conduction_edges_against_the_vacuum_above_eV": {"r²SCAN+rVV10": [-5.585, -4.499], "rev-vdW-DF2": [-5.606, -4.664], "rev-vdW-DF2 with spin–orbit coupling": [-5.603, -4.68], "optB86b-vdW": [-5.575, -4.599], "LDA": [-5.52, -4.714], "HSE06": [-5.819, -4.321]}, "their_places": {"r²SCAN+rVV10": ["Γ, with 4%, 18%, 36%, 32% and 10% on the layers from the bottom", "K, with 0%, 100%, 0%, 0% and 0% on the layers from the bottom"], "rev-vdW-DF2 with spin–orbit coupling": ["Γ, with 3%, 17%, 34%, 34% and 11% on the layers from the bottom", "0.53 of the way from Γ to K, with 12%, 39%, 31%, 14% and 3% on the layers from the bottom"], "HSE06": ["Γ, with 4%, 20%, 36%, 31% and 9% on the layers from the bottom", "K, with 0%, 100%, 0%, 0% and 0% on the layers from the bottom"]}, "r²SCAN+rVV10_structure": {"cell_A": [[2.7463, -1.5856, 0.0], [2.7463, 1.5856, 0.0], [0.0, 0.0, 43.0]], "fractional_positions": {"S": "0.0000 0.0000 0.1746; 0.0000 0.0000 0.2471; 0.6667 0.6667 0.3192; 0.6667 0.6667 0.3917; 0.0000 0.0000 0.4636; 0.0000 0.0000 0.5361; 0.3333 0.3333 0.6084; 0.3333 0.3333 0.6809; 0.0000 0.0000 0.7530; 0.0000 0.0000 0.8255", "Mo": "0.3333 0.3333 0.2109; 0.0000 0.0000 0.3554; 0.3333 0.3333 0.4998; 0.0000 0.0000 0.6446; 0.6667 0.6667 0.7892"}}, "run_times": ["r²SCAN+rVV10 relaxation in VASP, 3 runs (3 atoms): 91 to 119 s each on 8 vCPUs (AMD EPYC).", "r²SCAN+rVV10 relaxation in VASP (15 atoms): 956 s on 16 vCPUs (AMD EPYC).", "r²SCAN+rVV10 single point and bands in VASP (15 atoms): 574 s on 32 vCPUs (AMD EPYC).", "rev-vdW-DF2 relaxation in VASP, 3 runs (3 to 15 atoms): 71 to 508 s each on 8 vCPUs (AMD EPYC).", "rev-vdW-DF2 single point and bands in VASP (15 atoms): 256 s on 16 vCPUs (AMD EPYC).", "rev-vdW-DF2 single point and bands with spin–orbit coupling in VASP (15 atoms): 1,331 s on 32 vCPUs (AMD EPYC).", "optB86b-vdW relaxation in VASP, 3 runs (3 to 15 atoms): 59 to 694 s each on 8 vCPUs (AMD EPYC).", "optB86b-vdW single point and bands in VASP (15 atoms): 294 s on 16 vCPUs (AMD EPYC).", "LDA relaxation in VASP, 3 runs (3 to 15 atoms): 29 to 949 s each on 8 vCPUs (AMD EPYC).", "LDA single point and bands in VASP (15 atoms): 313 s on 16 vCPUs (AMD EPYC).", "r²SCAN+rVV10 single points with spin in VASP (15 atoms): 1,035 s on 16 vCPUs (Intel Xeon).", "r²SCAN+rVV10 single points of the layers, together and alone, in VASP (15 atoms): 610 s on 16 vCPUs (AMD EPYC).", "HSE06-D3(BJ) single point in VASP (15 atoms): 1,542 s on 32 vCPUs (Intel Xeon)."]}